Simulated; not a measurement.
{"formula": "MgB7", "space_group": "Imma", "property": "electric field gradients and quadrupole couplings", "method": {"name": "r²SCAN", "program": "dft", "known_error": "In our tests on 74 crystals, 83 quadrupole couplings of various elements lay typically 10% from the measured ones, and within 25% four times in five, though small ones can be far off."}, "notes": ["The gradients are for atoms at rest. Vzz is the tensor's principal value of largest size. A coupling is the size of eQVzz/h, for the isotope's tabulated quadrupole moment Q (Stone, IAEA, INDC(NDS)-0833, 2021). A site's number counts its element's sites in the structure's order.", "The remaining notes are on the crystal's structure and ground state.", "The gap in r²SCAN is typically 20 to 30% too narrow, by our tests."], "caution": "Some of these results are doubtful; see the notes after them.", "structure": {"cell": {"a": 5.957, "b": 10.436, "c": 8.1}, "sites": [["Mg", "4c", 0.25, 0.25, 0.25], ["Mg", "4e", 0, 0.25, 0.6348], ["B", "8h", 0, 0.0825, 0.1761], ["B", "8h", 0, 0.1411, 0.3843], ["B", "8h", 0, 0.1662, 0.9755], ["B", "16j", 0.1557, 0.0637, 0.8368], ["B", "16j", 0.2468, 0.078, 0.0447]], "relaxed_in": "r²SCAN", "starting_structure": "a measured one from the Crystallography Open Database"}, "values": {"sites": {"Mg1": {"Vzz_1e21_V_per_m2": 3.3, "asymmetry": 0.98, "isotope": "25Mg", "quadrupole_coupling_size_MHz": 15.9, "highest_NQR_line_MHz": 4.22}, "Mg2": {"Vzz_1e21_V_per_m2": 1.86, "asymmetry": 0.84, "isotope": "25Mg", "quadrupole_coupling_size_MHz": 8.95, "highest_NQR_line_MHz": 2.43}, "B1": {"Vzz_1e21_V_per_m2": -0.79, "asymmetry": 0.52, "Vzz_axis": "towards a neighbouring B", "isotope": "11B", "quadrupole_coupling_size_MHz": 0.774, "highest_NQR_line_MHz": 0.404}, "B2": {"Vzz_1e21_V_per_m2": 1.23, "asymmetry": 0.42, "Vzz_axis": "at 70° to its shortest bond (to B)", "isotope": "11B", "quadrupole_coupling_size_MHz": 1.21, "highest_NQR_line_MHz": 0.622}, "B3": {"Vzz_1e21_V_per_m2": -1.21, "asymmetry": 0.17, "Vzz_axis": "along b (towards a neighbouring B)", "isotope": "11B", "quadrupole_coupling_size_MHz": 1.19, "highest_NQR_line_MHz": 0.598}, "B4": {"Vzz_1e21_V_per_m2": -0.73, "asymmetry": 0.57, "Vzz_axis": "at 45° to its shortest bond (to B)", "isotope": "11B", "quadrupole_coupling_size_MHz": 0.719, "highest_NQR_line_MHz": 0.378}, "B5": {"Vzz_1e21_V_per_m2": -1.12, "asymmetry": 0.49, "Vzz_axis": "towards a neighbouring B", "isotope": "11B", "quadrupole_coupling_size_MHz": 1.1, "highest_NQR_line_MHz": 0.573}}}, "ground_state": {"method": "r²SCAN", "program": "dft", "energy_above_hull_meV_per_atom": 0, "magnetic_order": "none"}, "notes_on_the_results": {"notes": ["By Löwdin's projections, B2's p orbital along the axis of Vzz holds 0.85 electrons, and the two across it 1.02 each on average; B3's p orbital along the axis of Vzz holds 0.94 electrons, and the two across it 0.77 each on average; B5's p orbital along the axis of Vzz holds 0.92 electrons, and the two across it 0.76 each on average. These counts move charge from anions to cations, so they compare only between sites with like neighbours, and to about 0.03 electron. So small an imbalance says little about the gradient.", "Where the asymmetry is near 1, Vzz's sign and axis say little."]}, "run_times": {"this_property": ["r²SCAN single point with electric field gradients (32 atoms, 160 k-points): 4 s on 16 vCPUs (AMD EPYC).", "r²SCAN single point (32 atoms, 160 k-points): 8 s on 16 vCPUs (Intel Xeon).", "Together these used 3.2 vCPU-minutes."]}}